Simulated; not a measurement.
{"material": "amorphous Sn₀.₈Zr₀.₂O₂ on 4H-SiC", "family": "amorphous insulators on GaN and silicon carbide", "design": {"channel": "4H-SiC", "host": "Sn", "guest": "Zr", "share": 0.2, "nitrogen": 0}, "what": "one periodic stack of amorphous Sn₀.₈Zr₀.₂O₂ and 4H-SiC(0001), with two interfaces", "formula": "Sn28Zr7C120H24O82Si120", "method": "Quenched from the melt with the learned potential PET-MAD, and partly relaxed in r²SCAN with the channel's inner planes held. The barriers use this stack's line-up, HSE06 edges for the channel, and dielectric-dependent PBE0 edges for the vibrating glass. The channel is two mirrored halves, whose backs are capped with hydrogen and face each other across a gap.", "check_against_measurements": {"summary": "Barriers for holes were compared with 18 photoemission values from three groups, mostly of simple oxides on GaN. A change of insulator within one group's values was 0.63 eV off, against 1.03 eV for predicting no change, but among the metal oxides alone it was hardly better than predicting no change. Barriers for electrons failed the same check (1.6 eV off, no better than no change), and oxynitrides, the interface's own dipole and the other properties are unchecked.", "properties": {"barrier for holes": {"bar": "missed, with an error in a change of 0.63 eV, where 0.5 was allowed and predicting no change gives 1.03", "least_change_taken_as_resolved": "0.65 eV"}}, "failed": {"barrier for electrons": "an error in a change of 1.63 eV, against a bar of 0.50 and 1.60 for predicting no change"}}, "known_limit": "Against 12 measured cases on GaN and SiC, ten of this method's conduction edges were within about 0.8 eV, as often high as low. MgO's was about 3 eV too low, and that of an oxide of Al and Ti 1.5 eV too high. So a change in the barrier for electrons between insulators was no better than predicting none.", "caveats": ["By our own rule, a cell is partly crystallised if its cations' strongest Bragg peak is over half a perfect crystal's. Glassy ones have 0.15 to 0.4 of it, and some lie between.", "The hybrid's gaps of these glasses can miss those of real films by about 2 eV either way. Silica's is 9.9 eV against a measured 8.9 (Afanas'ev and Stesmans, 2000), and MgO's barriers on GaN are 2.3 eV for holes and 0.1 for electrons, against a measured 1.2 and 2.8 (Supardan and colleagues, 2019)."], "quench_ps": 13.8, "partly_crystallised": false, "strongest_bragg_peak_of_the_cations": 0.34, "barriers_ev": {"electrons": -1.9, "holes": 2.253}, "r2scan_gap_at_one_k_point_ev": 0.883, "largest_force_left_ev_angstrom": 0.065, "structure_from_learned_potential": {"lattice_angstrom": [[9.228, 5.328, 0.0], [-9.228, 5.328, 0.0], [0.0, 0.0, 45.586]], "sites_fractional": [["Si", 0.998, 0.5018, 0.6004], ["Si", 0.1691, 0.8395, 0.6026], ["Si", 0.001, 0.0039, 0.6023], ["Si", 0.1668, 0.3403, 0.6003], ["Si", 0.3309, 0.6717, 0.5997], ["Si", 0.3337, 0.1692, 0.6005], ["Si", 0.4985, 0.5019, 0.6018], ["Si", 0.6632, 0.834, 0.6029], ["Si", 0.4995, 0.0034, 0.6022], ["Si", 0.6698, 0.342, 0.6039], ["Si", 0.8353, 0.6699, 0.6025], ["Si", 0.8338, 0.1684, 0.6028], ["C", 0.1642, 0.67, 0.5872], ["C", 0.3342, 0.0033, 0.5872], ["C", 0.1675, 0.1717, 0.5875], ["C", 0.334, 0.505, 0.5871], ["C", 0.4998, 0.837, 0.5875], ["C", 0.5012, 0.3367, 0.588], ["C", 0.6665, 0.6687, 0.5886], ["C", 0.8314, 0.0001, 0.5883], ["C", 0.6675, 0.1717, 0.5894], ["C", 0.8333, 0.5033, 0.5874], ["C", 0.0014, 0.8373, 0.5883], ["C", 0.9986, 0.3354, 0.587], ["Si", 0.1658, 0.6674, 0.546], ["Si", 0.3334, 0.0004, 0.5461], ["Si", 0.1665, 0.1673, 0.5461], ["Si", 0.3336, 0.5007, 0.5459], ["Si", 0.5004, 0.8343, 0.5462], ["Si", 0.5007, 0.3339, 0.5465], ["Si", 0.6668, 0.6672, 0.5468], ["Si", 0.8327, 0.9996, 0.5468], ["Si", 0.6669, 0.1679, 0.5471], ["Si", 0.8329, 0.5002, 0.5463], ["Si", 0.0002, 0.834, 0.5467], ["Si", 0.9993, 0.3333, 0.546], ["C", 0.1667, 0.5, 0.5322], ["C", 0.3333, 0.8333, 0.5322], ["C", 0.1667, 1.0, 0.5322], ["C", 0.3333, 0.3333, 0.5322], ["C", 0.5, 0.6667, 0.5322], ["C", 0.5, 0.1667, 0.5322], ["C", 0.6667, 0.5, 0.5322], ["C", 0.8333, 0.8333, 0.5322], ["C", 0.6667, 1.0, 0.5322], ["C", 0.8333, 0.3333, 0.5322], ["C", 0.0, 0.6667, 0.5322], ["C", 0.0, 0.1667, 0.5322], ["Si", 0.1667, 0.5, 0.4907], ["Si", 0.3333, 0.8333, 0.4907], ["Si", 0.1667, 1.0, 0.4907], ["Si", 0.3333, 0.3333, 0.4907], ["Si", 0.5, 0.6667, 0.4907], ["Si", 0.5, 0.1667, 0.4907], ["Si", 0.6667, 0.5, 0.4907], ["Si", 0.8333, 0.8333, 0.4907], ["Si", 0.6667, 1.0, 0.4907], ["Si", 0.8333, 0.3333, 0.4907], ["Si", 0.0, 0.6667, 0.4907], ["Si", 0.0, 0.1667, 0.4907], ["C", 0.1667, 0.6667, 0.4769], ["C", 0.3333, 0.0, 0.4769], ["C", 0.1667, 0.1667, 0.4769], ["C", 0.3333, 0.5, 0.4769], ["C", 0.5, 0.8333, 0.4769], ["C", 0.5, 0.3333, 0.4769], ["C", 0.6667, 0.6667, 0.4769], ["C", 0.8333, 0.0, 0.4769], ["C", 0.6667, 0.1667, 0.4769], ["C", 0.8333, 0.5, 0.4769], ["C", 0.0, 0.8333, 0.4769], ["C", 0.0, 0.3333, 0.4769], ["Si", 0.1667, 0.6667, 0.4354], ["Si", 0.3333, 0.0, 0.4354], ["Si", 0.1667, 0.1667, 0.4354], ["Si", 0.3333, 0.5, 0.4354], ["Si", 0.5, 0.8333, 0.4354], ["Si", 0.5, 0.3333, 0.4354], ["Si", 0.6667, 0.6667, 0.4354], ["Si", 0.8333, 0.0, 0.4354], ["Si", 0.6667, 0.1667, 0.4354], ["Si", 0.8333, 0.5, 0.4354], ["Si", 0.0, 0.8333, 0.4354], ["Si", 0.0, 0.3333, 0.4354], ["C", 1.0, 0.5, 0.4218], ["C", 0.1667, 0.8333, 0.4218], ["C", 0.0, 0.0, 0.4218], ["C", 0.1667, 0.3333, 0.4218], ["C", 0.3333, 0.6667, 0.4218], ["C", 0.3333, 0.1667, 0.4218], ["C", 0.5, 0.5, 0.4218], ["C", 0.6667, 0.8333, 0.4218], ["C", 0.5, 1.0, 0.4218], ["C", 0.6667, 0.3333, 0.4218], ["C", 0.8333, 0.6667, 0.4218], ["C", 0.8333, 0.1667, 0.4218], ["Si", 1.0, 0.5, 0.3802], ["Si", 0.1667, 0.8333, 0.3802], ["Si", 0.0, 0.0, 0.3802], ["Si", 0.1667, 0.3333, 0.3802], ["Si", 0.3333, 0.6667, 0.3802], ["Si", 0.3333, 0.1667, 0.3802], ["Si", 0.5, 0.5, 0.3802], ["Si", 0.6667, 0.8333, 0.3802], ["Si", 0.5, 1.0, 0.3802], ["Si", 0.6667, 0.3333, 0.3802], ["Si", 0.8333, 0.6667, 0.3802], ["Si", 0.8333, 0.1667, 0.3802], ["C", 0.1667, 0.6667, 0.3664], ["C", 0.3333, 0.0, 0.3664], ["C", 0.1667, 0.1667, 0.3664], ["C", 0.3333, 0.5, 0.3664], ["C", 0.5, 0.8333, 0.3664], ["C", 0.5, 0.3333, 0.3664], ["C", 0.6667, 0.6667, 0.3664], ["C", 0.8333, 0.0, 0.3664], ["C", 0.6667, 0.1667, 0.3664], ["C", 0.8333, 0.5, 0.3664], ["C", 0.0, 0.8333, 0.3664], ["C", 0.0, 0.3333, 0.3664], ["H", 0.1667, 0.6667, 0.3429], ["H", 0.3333, 0.0, 0.3429], ["H", 0.1667, 0.1667, 0.3429], ["H", 0.3333, 0.5, 0.3429], ["H", 0.5, 0.8333, 0.3429], ["H", 0.5, 0.3333, 0.3429], ["H", 0.6667, 0.6667, 0.3429], ["H", 0.8333, 0.0, 0.3429], ["H", 0.6667, 0.1667, 0.3429], ["H", 0.8333, 0.5, 0.3429], ["H", 0.0, 0.8333, 0.3429], ["H", 0.0, 0.3333, 0.3429], ["Si", 0.0018, 0.5026, 0.9995], ["Si", 0.1687, 0.8357, 0.9991], ["Si", 0.9997, 0.0028, 0.0014], ["Si", 0.1653, 0.3326, 0.0004], ["Si", 0.3353, 0.6699, 0.9986], ["Si", 0.3337, 0.1699, 0.0001], ["Si", 0.498, 0.5009, 0.9998], ["Si", 0.6641, 0.8347, 0.0005], ["Si", 0.4963, 0.0009, 0.997], ["Si", 0.6658, 0.3348, 0.9981], ["Si", 0.8366, 0.6693, 0.001], ["Si", 0.8293, 0.1674, 0.0006], ["C", 0.1686, 0.6691, 0.0134], ["C", 0.3328, 0.0022, 0.0131], ["C", 0.1666, 0.168, 0.0146], ["C", 0.3322, 0.5014, 0.0135], ["C", 0.4995, 0.8364, 0.0133], ["C", 0.5011, 0.3366, 0.0135], ["C", 0.6665, 0.6676, 0.0134], ["C", 0.831, 0.0005, 0.0144], ["C", 0.6626, 0.1674, 0.0129], ["C", 0.8331, 0.5004, 0.0134], ["C", 0.0022, 0.8361, 0.0142], ["C", 0.9992, 0.3345, 0.0137], ["Si", 0.1673, 0.6672, 0.0547], ["Si", 0.3334, 0.0001, 0.0546], ["Si", 0.1669, 0.1668, 0.0555], ["Si", 0.333, 0.5004, 0.0549], ["Si", 0.4997, 0.8343, 0.0547], ["Si", 0.5005, 0.334, 0.0548], ["Si", 0.6664, 0.6665, 0.0551], ["Si", 0.8325, 0.9999, 0.0554], ["Si", 0.6652, 0.1665, 0.0545], ["Si", 0.8331, 0.4996, 0.0548], ["Si", 0.0009, 0.8339, 0.0553], ["Si", 0.0, 0.3338, 0.055], ["C", 0.1667, 0.5, 0.0689], ["C", 0.3333, 0.8333, 0.0689], ["C", 0.1667, 1.0, 0.0689], ["C", 0.3333, 0.3333, 0.0689], ["C", 0.5, 0.6667, 0.0689], ["C", 0.5, 0.1667, 0.0689], ["C", 0.6667, 0.5, 0.0689], ["C", 0.8333, 0.8333, 0.0689], ["C", 0.6667, 1.0, 0.0689], ["C", 0.8333, 0.3333, 0.0689], ["C", 0.0, 0.6667, 0.0689], ["C", 0.0, 0.1667, 0.0689], ["Si", 0.1667, 0.5, 0.1105], ["Si", 0.3333, 0.8333, 0.1105], ["Si", 0.1667, 1.0, 0.1105], ["Si", 0.3333, 0.3333, 0.1105], ["Si", 0.5, 0.6667, 0.1105], ["Si", 0.5, 0.1667, 0.1105], ["Si", 0.6667, 0.5, 0.1105], ["Si", 0.8333, 0.8333, 0.1105], ["Si", 0.6667, 1.0, 0.1105], ["Si", 0.8333, 0.3333, 0.1105], ["Si", 0.0, 0.6667, 0.1105], ["Si", 0.0, 0.1667, 0.1105], ["C", 0.1667, 0.6667, 0.1243], ["C", 0.3333, 0.0, 0.1243], ["C", 0.1667, 0.1667, 0.1243], ["C", 0.3333, 0.5, 0.1243], ["C", 0.5, 0.8333, 0.1243], ["C", 0.5, 0.3333, 0.1243], ["C", 0.6667, 0.6667, 0.1243], ["C", 0.8333, 0.0, 0.1243], ["C", 0.6667, 0.1667, 0.1243], ["C", 0.8333, 0.5, 0.1243], ["C", 0.0, 0.8333, 0.1243], ["C", 0.0, 0.3333, 0.1243], ["Si", 0.1667, 0.6667, 0.1657], ["Si", 0.3333, 0.0, 0.1657], ["Si", 0.1667, 0.1667, 0.1657], ["Si", 0.3333, 0.5, 0.1657], ["Si", 0.5, 0.8333, 0.1657], ["Si", 0.5, 0.3333, 0.1657], ["Si", 0.6667, 0.6667, 0.1657], ["Si", 0.8333, 0.0, 0.1657], ["Si", 0.6667, 0.1667, 0.1657], ["Si", 0.8333, 0.5, 0.1657], ["Si", 0.0, 0.8333, 0.1657], ["Si", 0.0, 0.3333, 0.1657], ["C", 1.0, 0.5, 0.1794], ["C", 0.1667, 0.8333, 0.1794], ["C", 0.0, 0.0, 0.1794], ["C", 0.1667, 0.3333, 0.1794], ["C", 0.3333, 0.6667, 0.1794], ["C", 0.3333, 0.1667, 0.1794], ["C", 0.5, 0.5, 0.1794], ["C", 0.6667, 0.8333, 0.1794], ["C", 0.5, 1.0, 0.1794], ["C", 0.6667, 0.3333, 0.1794], ["C", 0.8333, 0.6667, 0.1794], ["C", 0.8333, 0.1667, 0.1794], ["Si", 1.0, 0.5, 0.2209], ["Si", 0.1667, 0.8333, 0.2209], ["Si", 0.0, 0.0, 0.2209], ["Si", 0.1667, 0.3333, 0.2209], ["Si", 0.3333, 0.6667, 0.2209], ["Si", 0.3333, 0.1667, 0.2209], ["Si", 0.5, 0.5, 0.2209], ["Si", 0.6667, 0.8333, 0.2209], ["Si", 0.5, 1.0, 0.2209], ["Si", 0.6667, 0.3333, 0.2209], ["Si", 0.8333, 0.6667, 0.2209], ["Si", 0.8333, 0.1667, 0.2209], ["C", 0.1667, 0.6667, 0.2348], ["C", 0.3333, 0.0, 0.2348], ["C", 0.1667, 0.1667, 0.2348], ["C", 0.3333, 0.5, 0.2348], ["C", 0.5, 0.8333, 0.2348], ["C", 0.5, 0.3333, 0.2348], ["C", 0.6667, 0.6667, 0.2348], ["C", 0.8333, 0.0, 0.2348], ["C", 0.6667, 0.1667, 0.2348], ["C", 0.8333, 0.5, 0.2348], ["C", 0.0, 0.8333, 0.2348], ["C", 0.0, 0.3333, 0.2348], ["H", 0.1667, 0.6667, 0.2582], ["H", 0.3333, 0.0, 0.2582], ["H", 0.1667, 0.1667, 0.2582], ["H", 0.3333, 0.5, 0.2582], ["H", 0.5, 0.8333, 0.2582], ["H", 0.5, 0.3333, 0.2582], ["H", 0.6667, 0.6667, 0.2582], ["H", 0.8333, 0.0, 0.2582], ["H", 0.6667, 0.1667, 0.2582], ["H", 0.8333, 0.5, 0.2582], ["H", 0.0, 0.8333, 0.2582], ["H", 0.0, 0.3333, 0.2582], ["Sn", 0.4801, 0.6598, 0.9339], ["Zr", 0.8748, 0.2331, 0.7177], ["O", 0.6614, 0.8245, 0.964], ["Sn", 0.3492, 0.8929, 0.7986], ["O", 0.9275, 0.0819, 0.6989], ["O", 0.3188, 0.4768, 0.9159], ["O", 0.0533, 0.643, 0.685], ["O", 0.3389, 0.58, 0.6857], ["O", 0.703, 0.4175, 0.87], ["O", 0.7561, 0.7861, 0.7582], ["O", 0.8222, 0.3873, 0.8078], ["O", 0.2815, 0.0387, 0.7955], ["O", 0.6131, 0.7579, 0.8159], ["O", 0.561, 0.4596, 0.6973], ["O", 0.8428, 0.5236, 0.9147], ["O", 0.4545, 0.1906, 0.6863], ["Sn", 0.8971, 0.9975, 0.7672], ["O", 0.8459, 0.1706, 0.6381], ["O", 0.1863, 0.97, 0.6964], ["O", 0.1646, 0.2087, 0.9103], ["Sn", 0.5414, 0.9267, 0.728], ["O", 0.6581, 0.9453, 0.8589], ["O", 0.1384, 0.755, 0.8128], ["O", 0.6753, 0.6839, 0.9174], ["Zr", 0.9799, 0.1967, 0.9361], ["O", 0.0338, 0.1935, 0.7482], ["O", 0.1696, 0.8304, 0.963], ["O", 0.253, 0.0265, 0.9132], ["O", 0.8256, 0.6457, 0.8012], ["O", 0.1819, 0.7291, 0.9079], ["Sn", 0.0813, 0.0072, 0.889], ["O", 0.2143, 0.2479, 0.6843], ["Sn", 0.651, 0.6445, 0.723], ["O", 0.3379, 0.1666, 0.6369], ["O", 0.0437, 0.6791, 0.7492], ["Sn", 0.8409, 0.5296, 0.6661], ["O", 0.4965, 0.358, 0.9073], ["O", 0.4077, 0.8768, 0.6907], ["O", 0.9905, 0.0072, 0.9656], ["O", 0.3197, 0.6773, 0.6357], ["O", 0.3538, 0.2365, 0.7408], ["Sn", 0.4129, 0.3393, 0.6663], ["O", 0.9552, 0.9629, 0.8076], ["O", 0.8753, 0.8536, 0.8604], ["O", 0.8624, 0.126, 0.8026], ["O", 0.8321, 0.6869, 0.6991], ["Zr", 0.1978, 0.748, 0.8615], ["O", 0.5738, 0.2127, 0.7632], ["Sn", 0.5966, 0.3006, 0.7193], ["O", 0.4687, 0.7613, 0.899], ["Zr", 0.5113, 0.7302, 0.8547], ["O", 0.9664, 0.8027, 0.9128], ["O", 0.8428, 0.6712, 0.638], ["O", 0.9943, 0.5016, 0.6369], ["O", 0.6069, 0.5975, 0.861], ["Zr", 0.7879, 0.6469, 0.8837], ["O", 0.0988, 0.505, 0.8584], ["O", 0.8544, 0.6844, 0.965], ["Sn", 0.1553, 0.538, 0.6667], ["Zr", 0.3647, 0.9379, 0.9219], ["Sn", 0.4883, 0.3791, 0.8566], ["O", 0.0044, 0.5063, 0.964], ["O", 0.3383, 0.1786, 0.9646], ["Zr", 0.8802, 0.5291, 0.7699], ["O", 0.165, 0.3534, 0.6364], ["O", 0.7947, 0.3896, 0.6997], ["O", 0.023, 0.3512, 0.6867], ["O", 0.0486, 0.1535, 0.8611], ["O", 0.9956, 0.3352, 0.9069], ["O", 0.5552, 0.0517, 0.8134], ["O", 0.4911, 0.9938, 0.638], ["O", 0.1442, 0.9163, 0.8569], ["O", 0.4864, 0.5007, 0.9633], ["Sn", 0.1515, 0.1316, 0.7212], ["O", 0.5076, 0.4102, 0.8083], ["Sn", 0.8569, 0.033, 0.8411], ["O", 0.4976, 0.5603, 0.7546], ["O", 0.7295, 0.0367, 0.7539], ["Sn", 0.0365, 0.7844, 0.7143], ["Sn", 0.883, 0.4255, 0.8499], ["O", 0.3584, 0.7578, 0.8326], ["Sn", 0.4133, 0.2344, 0.7819], ["O", 0.8961, 0.0075, 0.9127], ["Sn", 0.9902, 0.8133, 0.8246], ["Sn", 0.6629, 0.3309, 0.9192], ["Sn", 0.4873, 0.7659, 0.6667], ["Sn", 0.5722, 0.0922, 0.8599], ["O", 0.1834, 0.8511, 0.638], ["O", 0.7057, 0.4933, 0.7477], ["O", 0.8696, 0.3372, 0.7555], ["Sn", 0.8362, 0.8417, 0.941], ["O", 0.6485, 0.13, 0.7123], ["O", 0.5852, 0.1299, 0.9059], ["O", 0.1616, 0.3159, 0.9645], ["O", 0.6621, 0.3383, 0.9626], ["O", 0.3339, 0.4387, 0.8553], ["O", 0.6478, 0.8263, 0.6388], ["Sn", 0.3375, 0.3189, 0.9367], ["Sn", 0.0122, 0.1769, 0.6605], ["O", 0.0126, 0.0181, 0.6377], ["O", 0.6046, 0.7996, 0.7058], ["Sn", 0.7275, 0.1849, 0.7861], ["O", 0.8302, 0.1673, 0.9652], ["O", 0.6779, 0.3669, 0.6396], ["Sn", 0.6267, 0.6247, 0.789], ["O", 0.4865, 0.4985, 0.6377], ["O", 0.4798, 0.9929, 0.9618], ["O", 0.3866, 0.9241, 0.8758], ["O", 0.953, 0.6435, 0.8566], ["O", 0.7943, 0.2142, 0.8564], ["Sn", 0.0207, 0.6638, 0.9378], ["O", 0.3472, 0.6775, 0.9631], ["Sn", 0.3384, 0.9956, 0.6648], ["O", 0.0336, 0.9428, 0.7425], ["O", 0.3967, 0.8558, 0.7593], ["O", 0.4501, 0.1842, 0.8497], ["Sn", 0.1594, 0.3701, 0.8803]]}, "structure_after_r2scan": {"lattice_angstrom": [[9.228, 5.328, 0.0], [-9.228, 5.328, 0.0], [0.0, 0.0, 45.586]], "sites_fractional": [["Si", 0.9978, 0.4999, 0.5995], ["Si", 0.1696, 0.8391, 0.6024], ["Si", 0.9994, 0.0014, 0.6022], ["Si", 0.1662, 0.3357, 0.6006], ["Si", 0.3302, 0.6696, 0.5998], ["Si", 0.3332, 0.1695, 0.6007], ["Si", 0.4996, 0.5014, 0.6016], ["Si", 0.6633, 0.8329, 0.6025], ["Si", 0.5006, 0.0051, 0.6017], ["Si", 0.6696, 0.3396, 0.603], ["Si", 0.836, 0.6687, 0.6021], ["Si", 0.8339, 0.1674, 0.6022], ["C", 0.1646, 0.6691, 0.5874], ["C", 0.3342, 0.0036, 0.5874], ["C", 0.1661, 0.169, 0.5876], ["C", 0.3333, 0.5028, 0.5876], ["C", 0.4989, 0.8359, 0.5879], ["C", 0.5008, 0.3358, 0.588], ["C", 0.6671, 0.668, 0.5886], ["C", 0.8311, 0.999, 0.5883], ["C", 0.6684, 0.1709, 0.5887], ["C", 0.8335, 0.5022, 0.587], ["C", 0.0015, 0.8362, 0.5884], ["C", 0.0001, 0.3342, 0.5871], ["Si", 0.1661, 0.6674, 0.5459], ["Si", 0.3334, 0.0006, 0.5461], ["Si", 0.1663, 0.1669, 0.5461], ["Si", 0.3333, 0.5002, 0.5459], ["Si", 0.5001, 0.834, 0.5462], ["Si", 0.5005, 0.3337, 0.5463], ["Si", 0.6669, 0.6669, 0.5466], ["Si", 0.8325, 0.9992, 0.5466], ["Si", 0.6671, 0.1676, 0.5467], ["Si", 0.833, 0.5001, 0.546], ["Si", 0.0003, 0.8339, 0.5466], ["Si", 0.9998, 0.333, 0.5458], ["C", 0.1667, 0.5, 0.5322], ["C", 0.3333, 0.8333, 0.5322], ["C", 0.1667, 1.0, 0.5322], ["C", 0.3333, 0.3333, 0.5322], ["C", 0.5, 0.6667, 0.5322], ["C", 0.5, 0.1667, 0.5322], ["C", 0.6667, 0.5, 0.5322], ["C", 0.8333, 0.8333, 0.5322], ["C", 0.6667, 1.0, 0.5322], ["C", 0.8333, 0.3333, 0.5322], ["C", 0.0, 0.6667, 0.5322], ["C", 0.0, 0.1667, 0.5322], ["Si", 0.1667, 0.5, 0.4907], ["Si", 0.3333, 0.8333, 0.4907], ["Si", 0.1667, 1.0, 0.4907], ["Si", 0.3333, 0.3333, 0.4907], ["Si", 0.5, 0.6667, 0.4907], ["Si", 0.5, 0.1667, 0.4907], ["Si", 0.6667, 0.5, 0.4907], ["Si", 0.8333, 0.8333, 0.4907], ["Si", 0.6667, 1.0, 0.4907], ["Si", 0.8333, 0.3333, 0.4907], ["Si", 0.0, 0.6667, 0.4907], ["Si", 0.0, 0.1667, 0.4907], ["C", 0.1667, 0.6667, 0.4769], ["C", 0.3333, 0.0, 0.4769], ["C", 0.1667, 0.1667, 0.4769], ["C", 0.3333, 0.5, 0.4769], ["C", 0.5, 0.8333, 0.4769], ["C", 0.5, 0.3333, 0.4769], ["C", 0.6667, 0.6667, 0.4769], ["C", 0.8333, 0.0, 0.4769], ["C", 0.6667, 0.1667, 0.4769], ["C", 0.8333, 0.5, 0.4769], ["C", 0.0, 0.8333, 0.4769], ["C", 0.0, 0.3333, 0.4769], ["Si", 0.1667, 0.6667, 0.4354], ["Si", 0.3333, 0.0, 0.4354], ["Si", 0.1667, 0.1667, 0.4354], ["Si", 0.3333, 0.5, 0.4354], ["Si", 0.5, 0.8333, 0.4354], ["Si", 0.5, 0.3333, 0.4354], ["Si", 0.6667, 0.6667, 0.4354], ["Si", 0.8333, 0.0, 0.4354], ["Si", 0.6667, 0.1667, 0.4354], ["Si", 0.8333, 0.5, 0.4354], ["Si", 0.0, 0.8333, 0.4354], ["Si", 0.0, 0.3333, 0.4354], ["C", 1.0, 0.5, 0.4218], ["C", 0.1667, 0.8333, 0.4218], ["C", 0.0, 0.0, 0.4218], ["C", 0.1667, 0.3333, 0.4218], ["C", 0.3333, 0.6667, 0.4218], ["C", 0.3333, 0.1667, 0.4218], ["C", 0.5, 0.5, 0.4218], ["C", 0.6667, 0.8333, 0.4218], ["C", 0.5, 1.0, 0.4218], ["C", 0.6667, 0.3333, 0.4218], ["C", 0.8333, 0.6667, 0.4218], ["C", 0.8333, 0.1667, 0.4218], ["Si", 1.0, 0.5, 0.3802], ["Si", 0.1667, 0.8333, 0.3802], ["Si", 0.0, 0.0, 0.3802], ["Si", 0.1667, 0.3333, 0.3802], ["Si", 0.3333, 0.6667, 0.3802], ["Si", 0.3333, 0.1667, 0.3802], ["Si", 0.5, 0.5, 0.3802], ["Si", 0.6667, 0.8333, 0.3802], ["Si", 0.5, 1.0, 0.3802], ["Si", 0.6667, 0.3333, 0.3802], ["Si", 0.8333, 0.6667, 0.3802], ["Si", 0.8333, 0.1667, 0.3802], ["C", 0.1667, 0.6667, 0.3664], ["C", 0.3333, 0.0, 0.3664], ["C", 0.1667, 0.1667, 0.3664], ["C", 0.3333, 0.5, 0.3664], ["C", 0.5, 0.8333, 0.3664], ["C", 0.5, 0.3333, 0.3664], ["C", 0.6667, 0.6667, 0.3664], ["C", 0.8333, 0.0, 0.3664], ["C", 0.6667, 0.1667, 0.3664], ["C", 0.8333, 0.5, 0.3664], ["C", 0.0, 0.8333, 0.3664], ["C", 0.0, 0.3333, 0.3664], ["H", 0.1667, 0.6667, 0.3429], ["H", 0.3333, 0.0, 0.3429], ["H", 0.1667, 0.1667, 0.3429], ["H", 0.3333, 0.5, 0.3429], ["H", 0.5, 0.8333, 0.3429], ["H", 0.5, 0.3333, 0.3429], ["H", 0.6667, 0.6667, 0.3429], ["H", 0.8333, 0.0, 0.3429], ["H", 0.6667, 0.1667, 0.3429], ["H", 0.8333, 0.5, 0.3429], ["H", 0.0, 0.8333, 0.3429], ["H", 0.0, 0.3333, 0.3429], ["Si", 0.0013, 0.4971, 0.9996], ["Si", 0.1679, 0.8301, 0.9987], ["Si", 0.9997, 0.9978, 0.0016], ["Si", 0.1659, 0.3282, 0.9999], ["Si", 0.3343, 0.6651, 0.9988], ["Si", 0.3335, 0.1649, 0.9997], ["Si", 0.4981, 0.4959, 0.0002], ["Si", 0.6646, 0.83, 0.0005], ["Si", 0.4967, 0.9966, 0.9971], ["Si", 0.6657, 0.3302, 0.9991], ["Si", 0.8365, 0.6637, 0.0011], ["Si", 0.8299, 0.1633, 0.0002], ["C", 0.1678, 0.6645, 0.0131], ["C", 0.3326, 0.9976, 0.0126], ["C", 0.1669, 0.164, 0.0141], ["C", 0.3321, 0.4973, 0.0131], ["C", 0.4996, 0.8322, 0.0129], ["C", 0.5003, 0.3317, 0.0135], ["C", 0.6668, 0.6633, 0.0132], ["C", 0.8311, 0.9968, 0.014], ["C", 0.6633, 0.1631, 0.0127], ["C", 0.8334, 0.4962, 0.0134], ["C", 0.0019, 0.8316, 0.0139], ["C", 0.9996, 0.3301, 0.0132], ["Si", 0.1672, 0.6664, 0.0548], ["Si", 0.3331, 0.9993, 0.0545], ["Si", 0.1668, 0.1662, 0.0554], ["Si", 0.3327, 0.4995, 0.0549], ["Si", 0.4998, 0.8336, 0.0547], ["Si", 0.5001, 0.3331, 0.055], ["Si", 0.6665, 0.6658, 0.0552], ["Si", 0.8324, 0.9994, 0.0553], ["Si", 0.6654, 0.1656, 0.0546], ["Si", 0.8332, 0.4991, 0.0551], ["Si", 0.001, 0.8332, 0.0553], ["Si", 0.0001, 0.333, 0.055], ["C", 0.1667, 0.5, 0.0689], ["C", 0.3333, 0.8333, 0.0689], ["C", 0.1667, 1.0, 0.0689], ["C", 0.3333, 0.3333, 0.0689], ["C", 0.5, 0.6667, 0.0689], ["C", 0.5, 0.1667, 0.0689], ["C", 0.6667, 0.5, 0.0689], ["C", 0.8333, 0.8333, 0.0689], ["C", 0.6667, 1.0, 0.0689], ["C", 0.8333, 0.3333, 0.0689], ["C", 0.0, 0.6667, 0.0689], ["C", 0.0, 0.1667, 0.0689], ["Si", 0.1667, 0.5, 0.1105], ["Si", 0.3333, 0.8333, 0.1105], ["Si", 0.1667, 1.0, 0.1105], ["Si", 0.3333, 0.3333, 0.1105], ["Si", 0.5, 0.6667, 0.1105], ["Si", 0.5, 0.1667, 0.1105], ["Si", 0.6667, 0.5, 0.1105], ["Si", 0.8333, 0.8333, 0.1105], ["Si", 0.6667, 1.0, 0.1105], ["Si", 0.8333, 0.3333, 0.1105], ["Si", 0.0, 0.6667, 0.1105], ["Si", 0.0, 0.1667, 0.1105], ["C", 0.1667, 0.6667, 0.1243], ["C", 0.3333, 0.0, 0.1243], ["C", 0.1667, 0.1667, 0.1243], ["C", 0.3333, 0.5, 0.1243], ["C", 0.5, 0.8333, 0.1243], ["C", 0.5, 0.3333, 0.1243], ["C", 0.6667, 0.6667, 0.1243], ["C", 0.8333, 0.0, 0.1243], ["C", 0.6667, 0.1667, 0.1243], ["C", 0.8333, 0.5, 0.1243], ["C", 0.0, 0.8333, 0.1243], ["C", 0.0, 0.3333, 0.1243], ["Si", 0.1667, 0.6667, 0.1657], ["Si", 0.3333, 0.0, 0.1657], ["Si", 0.1667, 0.1667, 0.1657], ["Si", 0.3333, 0.5, 0.1657], ["Si", 0.5, 0.8333, 0.1657], ["Si", 0.5, 0.3333, 0.1657], ["Si", 0.6667, 0.6667, 0.1657], ["Si", 0.8333, 0.0, 0.1657], ["Si", 0.6667, 0.1667, 0.1657], ["Si", 0.8333, 0.5, 0.1657], ["Si", 0.0, 0.8333, 0.1657], ["Si", 0.0, 0.3333, 0.1657], ["C", 1.0, 0.5, 0.1794], ["C", 0.1667, 0.8333, 0.1794], ["C", 0.0, 0.0, 0.1794], ["C", 0.1667, 0.3333, 0.1794], ["C", 0.3333, 0.6667, 0.1794], ["C", 0.3333, 0.1667, 0.1794], ["C", 0.5, 0.5, 0.1794], ["C", 0.6667, 0.8333, 0.1794], ["C", 0.5, 1.0, 0.1794], ["C", 0.6667, 0.3333, 0.1794], ["C", 0.8333, 0.6667, 0.1794], ["C", 0.8333, 0.1667, 0.1794], ["Si", 1.0, 0.5, 0.2209], ["Si", 0.1667, 0.8333, 0.2209], ["Si", 0.0, 0.0, 0.2209], ["Si", 0.1667, 0.3333, 0.2209], ["Si", 0.3333, 0.6667, 0.2209], ["Si", 0.3333, 0.1667, 0.2209], ["Si", 0.5, 0.5, 0.2209], ["Si", 0.6667, 0.8333, 0.2209], ["Si", 0.5, 1.0, 0.2209], ["Si", 0.6667, 0.3333, 0.2209], ["Si", 0.8333, 0.6667, 0.2209], ["Si", 0.8333, 0.1667, 0.2209], ["C", 0.1667, 0.6667, 0.2348], ["C", 0.3333, 0.0, 0.2348], ["C", 0.1667, 0.1667, 0.2348], ["C", 0.3333, 0.5, 0.2348], ["C", 0.5, 0.8333, 0.2348], ["C", 0.5, 0.3333, 0.2348], ["C", 0.6667, 0.6667, 0.2348], ["C", 0.8333, 0.0, 0.2348], ["C", 0.6667, 0.1667, 0.2348], ["C", 0.8333, 0.5, 0.2348], ["C", 0.0, 0.8333, 0.2348], ["C", 0.0, 0.3333, 0.2348], ["H", 0.1667, 0.6667, 0.2582], ["H", 0.3333, 0.0, 0.2582], ["H", 0.1667, 0.1667, 0.2582], ["H", 0.3333, 0.5, 0.2582], ["H", 0.5, 0.8333, 0.2582], ["H", 0.5, 0.3333, 0.2582], ["H", 0.6667, 0.6667, 0.2582], ["H", 0.8333, 0.0, 0.2582], ["H", 0.6667, 0.1667, 0.2582], ["H", 0.8333, 0.5, 0.2582], ["H", 0.0, 0.8333, 0.2582], ["H", 0.0, 0.3333, 0.2582], ["Sn", 0.4821, 0.6494, 0.9358], ["Zr", 0.8451, 0.2241, 0.7137], ["O", 0.6628, 0.8161, 0.9636], ["Sn", 0.3643, 0.8591, 0.7986], ["O", 0.8583, 0.06, 0.6965], ["O", 0.334, 0.4706, 0.9131], ["O", 0.0508, 0.6183, 0.6849], ["O", 0.3356, 0.535, 0.6822], ["O", 0.7054, 0.4211, 0.8648], ["O", 0.7684, 0.7732, 0.7587], ["O", 0.8733, 0.3779, 0.8072], ["O", 0.3032, 0.0074, 0.7923], ["O", 0.655, 0.7758, 0.8197], ["O", 0.5384, 0.4497, 0.698], ["O", 0.8423, 0.5008, 0.9131], ["O", 0.4274, 0.1851, 0.6871], ["Sn", 0.9164, 0.9832, 0.7642], ["O", 0.8466, 0.1708, 0.6376], ["O", 0.2052, 0.9404, 0.699], ["O", 0.1715, 0.191, 0.9099], ["Sn", 0.5462, 0.9081, 0.7269], ["O", 0.682, 0.9445, 0.8618], ["O", 0.1541, 0.7319, 0.8136], ["O", 0.6758, 0.6736, 0.9169], ["Zr", 0.9814, 0.1773, 0.937], ["O", 0.0739, 0.1674, 0.7481], ["O", 0.1681, 0.8195, 0.9623], ["O", 0.2657, 0.0055, 0.9108], ["O", 0.8254, 0.6176, 0.802], ["O", 0.1847, 0.7108, 0.9074], ["Sn", 0.0888, 0.9866, 0.8893], ["O", 0.1868, 0.2077, 0.6874], ["Sn", 0.6539, 0.628, 0.7244], ["O", 0.3334, 0.1709, 0.6372], ["O", 0.0291, 0.6435, 0.7497], ["Sn", 0.8387, 0.5177, 0.664], ["O", 0.5029, 0.3385, 0.9065], ["O", 0.4239, 0.8599, 0.6887], ["O", 0.9902, 0.9976, 0.9653], ["O", 0.3182, 0.6697, 0.6367], ["O", 0.3915, 0.2155, 0.7466], ["Sn", 0.3774, 0.343, 0.6666], ["O", 0.9744, 0.9354, 0.8048], ["O", 0.8737, 0.815, 0.8582], ["O", 0.879, 0.0981, 0.8016], ["O", 0.8326, 0.6683, 0.6986], ["Zr", 0.2033, 0.7246, 0.8616], ["O", 0.6307, 0.2516, 0.775], ["Sn", 0.5753, 0.2926, 0.7185], ["O", 0.4777, 0.7735, 0.9043], ["Zr", 0.5267, 0.7405, 0.86], ["O", 0.9657, 0.782, 0.9123], ["O", 0.8451, 0.6672, 0.6377], ["O", 0.993, 0.4936, 0.6361], ["O", 0.5872, 0.5855, 0.864], ["Zr", 0.7827, 0.6283, 0.8835], ["O", 0.107, 0.4847, 0.859], ["O", 0.8544, 0.6726, 0.9646], ["Sn", 0.1514, 0.5157, 0.6646], ["Zr", 0.3762, 0.9158, 0.922], ["Sn", 0.4921, 0.367, 0.8569], ["O", 0.0023, 0.4947, 0.9637], ["O", 0.3381, 0.1708, 0.964], ["Zr", 0.8645, 0.4903, 0.7697], ["O", 0.1661, 0.3398, 0.6379], ["O", 0.7711, 0.3642, 0.6964], ["O", 0.0173, 0.3373, 0.6863], ["O", 0.0359, 0.1119, 0.8606], ["O", 0.9948, 0.3082, 0.906], ["O", 0.5701, 0.02, 0.813], ["O", 0.4988, 0.0077, 0.6375], ["O", 0.15, 0.8968, 0.8563], ["O", 0.488, 0.4923, 0.9632], ["Sn", 0.1982, 0.1084, 0.7244], ["O", 0.5147, 0.4116, 0.8103], ["Sn", 0.8549, 0.978, 0.8371], ["O", 0.5069, 0.5616, 0.7577], ["O", 0.7399, 0.0231, 0.7518], ["Sn", 0.0362, 0.7541, 0.7144], ["Sn", 0.8926, 0.416, 0.8496], ["O", 0.369, 0.7221, 0.8327], ["Sn", 0.4461, 0.2132, 0.7924], ["O", 0.9035, 0.9887, 0.9123], ["Sn", 0.0009, 0.7846, 0.8236], ["Sn", 0.6654, 0.3104, 0.9216], ["Sn", 0.4892, 0.7328, 0.6663], ["Sn", 0.5815, 0.0807, 0.8581], ["O", 0.1852, 0.8497, 0.6382], ["O", 0.7004, 0.4755, 0.7447], ["O", 0.8826, 0.3159, 0.754], ["Sn", 0.8373, 0.8272, 0.9413], ["O", 0.613, 0.1193, 0.7193], ["O", 0.5855, 0.1169, 0.9041], ["O", 0.1647, 0.31, 0.9635], ["O", 0.6608, 0.3324, 0.9634], ["O", 0.3074, 0.3622, 0.8529], ["O", 0.6496, 0.8254, 0.6387], ["Sn", 0.3436, 0.3124, 0.9361], ["Sn", 0.9919, 0.1532, 0.6625], ["O", 0.0055, 0.0086, 0.638], ["O", 0.6002, 0.7701, 0.7059], ["Sn", 0.7515, 0.1661, 0.7866], ["O", 0.8313, 0.1606, 0.9643], ["O", 0.6792, 0.3607, 0.6386], ["Sn", 0.6374, 0.6251, 0.7916], ["O", 0.4907, 0.5017, 0.638], ["O", 0.4843, 0.9885, 0.9613], ["O", 0.4001, 0.9043, 0.872], ["O", 0.9649, 0.6274, 0.8574], ["O", 0.7937, 0.2098, 0.8562], ["Sn", 0.0222, 0.6502, 0.9374], ["O", 0.3448, 0.67, 0.9628], ["Sn", 0.3449, 0.9941, 0.6638], ["O", 0.0423, 0.9144, 0.7406], ["O", 0.4089, 0.8211, 0.7593], ["O", 0.4731, 0.1822, 0.8409], ["Sn", 0.1507, 0.3334, 0.8787]]}, "definitions": "The barrier for holes is the channel's valence edge less the insulator's, and that for electrons is the insulator's conduction edge less the channel's. By our own rule, the glass's valence edge passes over one filled level for every 20 anions, which in oxides usually puts it 0.2 to 0.7 eV under the highest, and with nitrogen can put it further. Its conduction edge passes over up to as many empty levels that are spread over fewer than ten atoms.", "run_times": ["r²SCAN and HSE06 on the channel's crystal (8 atoms): 8 s on 16 vCPUs (Intel Xeon).", "melt, quench and vibrations of the glass with PET-MAD, 6 runs (105 atoms): 1,659 to 2,196 s each on 4 vCPUs (AMD EPYC).", "r²SCAN relaxation of the glass in the DFT code, 6 runs (105 atoms): 96 to 334 s each on 16 vCPUs (AMD EPYC, Intel Xeon).", "levels of the glass in the DFT code, once with HSE06 and twice with dielectric-dependent PBE0, 6 runs (105 atoms): 301 to 720 s each on 16 vCPUs (AMD EPYC, Intel Xeon).", "melt and quench of the insulator on the channel with PET-MAD, 10 runs (285 atoms): 817 to 1,565 s each on 16 vCPUs (AMD EPYC, Intel Xeon).", "r²SCAN relaxation of the stack in the DFT code, 10 runs (381 atoms): 225 to 1,182 s each on 16 vCPUs (Intel Xeon)."]}